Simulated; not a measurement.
{"formula": "Zn2Ni3O8", "space_group": "C2/m", "property": "surface energy and band edges", "of": {"face": "(2 0 1)", "termination": "half a plane of Ni, with 2 O at 0.29 Å beneath it as cut"}, "method": {"name": "r²SCAN+U (U = 2.4 eV on Ni) on a slab", "program": "dft", "known_error": "In our r²SCAN tests on ten faces, ionisation energies were 0.8 eV too low on average and up to 1.7 (MgO and ZnO), and seven faces' affinities 0.4 eV off on average and up to 1.2; the surface energy is untested. No slab in those tests had a U."}, "notes": ["The band edges are the crystal's own, and leave out the face's states in the gap.", "The cut leaves half of one plane on each side, and a face that ends in a whole plane can have very different values.", "With a U, the d or f electrons at a face may have several states, and no other was sought.", "The slab is bare and stoichiometric. A learned potential (PET-OMat) chose its cut and starting positions, from which r²SCAN+U relaxed it, with its middle held. A reconstruction may have been missed.", "The remaining notes are on the crystal's structure and ground state.", "In a compound of low-spin Fe, Co or Ni without moments, the gap in r²SCAN+U can be too wide as well as too narrow."], "caution": "Some of these results are doubtful; see the notes after them.", "structure": {"cell": {"a": 9.675, "b": 5.577, "c": 4.802, "beta": 103.52}, "sites": [["Zn", "4i", 0.2908, 0, 0.8847], ["Ni", "2a", 0, 0, 0], ["Ni", "4h", 0, 0.2516, 0.5], ["O", "4i", 0.1011, 0, 0.3791], ["O", "4i", 0.392, 0, 0.5816], ["O", "8j", 0.1132, 0.2262, 0.8712]], "relaxed_in": "r²SCAN+U (U = 2.4 eV on Ni)", "starting_structure": "a calculated one from the Alexandria database", "slab": {"atoms": 156, "thickness_A": 17.9, "surface_cell": {"a": 8.07, "b": 11.15, "gamma": 69.8}}}, "values": {"surface_energy_J_per_m2": 1.12, "ionisation_energy_eV": 6.51, "electron_affinity_eV": 5.45, "ionisation_energy_hse06_eV": null, "electron_affinity_hse06_eV": null, "gap_at_face_eV": 0.57, "empty_surface_states_below_conduction_bottom_eV": 0.49, "tensile_surface_stress_averaged_over_directions_N_per_m": 0.1, "outer_atoms_move_out_from_slab_middle_A": {"Ni": -0.25}}, "ground_state": {"method": "r²SCAN+U", "program": "dft", "energy_above_hull_meV_per_atom": 81, "magnetic_order": "none"}, "notes_on_the_results": {"notes": ["Relaxing forms new O–O bonds of 1.24 Å.", "It moves O atoms by up to 1.7 Å, so the values are of a face that has rearranged, and may no longer end as it was cut.", "The crystal has no moments, but the slab lies lower with spin, which was started as parallel moments on the O atoms that had paired up. No other start was tried. It ends with some spins opposed to the others, and a net moment of 0.0 μB. Within atomic spheres, the moments' sizes are 0.27 to 0.31 μB on 4 paired O and 0.87 to 0.93 μB on 10 Ni.", "A third O lies 1.56 Å from each pair, which makes it an O₃ group.", "HSE06 wasn't run on this slab, and so gives no band edges, but it gives the crystal a gap of 2.32 eV. If this gap lies between the filled and the empty d levels of Ni, HSE06 may overstate it, since in pyrite it sets such levels over 1 eV farther apart than GW does (Zhang and Jiang, 2021, Front. Chem. 9, 747972).", "The cut breaks 16.6 Ni–O (1.85 to 1.87 Å) bonds per nm², besides 4.7 Zn–O (2.68 Å) contacts, for the two new faces together."]}, "run_times": {"this_property": ["The learned potential PET-OMat, first guess at the structure, which DFT may not use (13 atoms): 12 s on 4 vCPUs (AMD EPYC).", "The learned potential PET-OMat, screening and relaxations of candidate slabs, 3 runs (at most 128 atoms): from 58 s (1 face) to 7.0 min (14 faces) on 16 vCPUs (AMD EPYC), summing to 9.1 min.", "r²SCAN+U relaxation in a fixed cell (39 atoms, 12 k-points, cell with vacuum, 5 steps): 55 s on 4 vCPUs (Intel Xeon Platinum 8488C).", "r²SCAN+U relaxation in a fixed cell, 4 runs (cell with vacuum): from 20 s (65 atoms, 20 k-points, 3 steps) to 64 s (104 atoms, 4 k-points, 8 steps) on 16 vCPUs, summing to 2.6 min.", "r²SCAN+U single point, 6 runs: from 17 s (13 atoms, 120 k-points) to 97 s (26 atoms, 144 k-points) on 4 vCPUs (Intel Xeon), summing to 3.8 min.", "r²SCAN+U single point, 7 runs: from 8 s (39 atoms, 12 k-points, cell with vacuum) to 9.9 min (65 atoms, 120 k-points, cell with vacuum) on 16 vCPUs, summing to 14 min.", "r²SCAN+U single point with band energies, 2 runs (65 atoms, cell with vacuum): 27 s (20 k-points, bands at 28 k-points) and 2.1 min (36 k-points, bands at 38 k-points) on 16 vCPUs.", "r²SCAN+U single point with band energies, 2 runs (13 atoms, bands at 1 k-point): 9 s (60 k-points) and 13 s (135 k-points) on 4 vCPUs (Intel Xeon).", "HSE06 single point with band energies (13 atoms, 135 k-points, bands at 5 k-points): 27 s on 16 vCPUs (AMD EPYC).", "HSE06 single point, 2 runs (39 atoms, cell with vacuum): 45 s (9 k-points) and 1.9 min (12 k-points) on 16 vCPUs (Intel Xeon).", "r²SCAN+U single point (104 atoms, 4 k-points, cell with vacuum): 2.9 min on 4 vCPUs (Intel Xeon).", "r²SCAN+U single point, 5 runs (spin-polarised, cell with vacuum): from 6.7 min (156 atoms, 6 k-points) to 15 min (156 atoms, 12 k-points) on 16 vCPUs (Intel Xeon), summing to 45 min.", "r²SCAN+U relaxation in a fixed cell, 2 runs (6 k-points, spin-polarised, cell with vacuum): 12 min (156 atoms, 9 steps) and 14 min (104 atoms, 12 steps) on 16 vCPUs (Intel Xeon).", "r²SCAN+U single point with band energies (156 atoms, 12 k-points, bands at 17 k-points, spin-polarised, cell with vacuum): 20 min on 16 vCPUs (Intel Xeon).", "Together these used 33 vCPU-hours.", "These runs were for 4 cuts of its faces together."]}}